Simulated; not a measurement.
{"formula": "HfAuAl", "space_group": "F-43m", "property": "second-order optical susceptibility", "method": {"name": "r²SCAN perturbation theory to third order, for the electrons at low frequency with the ions held", "program": "The DFT code, with our own scripts for the figures over directions", "known_error": "In our tests on CdTe, ZnGeP₂, GaAs and ZnO, whose gaps in r²SCAN are under 1.5 eV, the largest entries were 1.2, 1.2, 1.35 and 3.2 times those measured with infrared light (ZnO's by Zu et al., arXiv:2304.14532), and a smaller entry was far rougher."}, "notes": ["The response has local fields but no excitons, and keeps r²SCAN's own gap, which is about 0.9 eV on its k-mesh, though a mesh can miss the band edges.", "d is half of χ⁽²⁾, in Voigt's notation with x, y and z along a, b and c. Symmetry, and Kleinman's at low frequency, gives the entries that aren't listed, and all change sign in the inverted crystal.", "A powder's d is Kurtz and Perry's root mean square over orientations, which ignores phase matching. The largest d is a size, without its sign.", "A direction in square brackets is a lattice vector's.", "The values leave out spin–orbit coupling.", "The remaining notes are on the crystal's structure and ground state.", "In an intermetallic compound, boride, carbide or silicide of a transition metal, the gap in r²SCAN can be too wide as well as too narrow."], "caution": "The crystal's structure or ground state is in some doubt; see the notes after the results.", "structure": {"cell": {"a": 6.25}, "sites": [["Hf", "4a", 0, 0, 0], ["Au", "4c", 0.25, 0.25, 0.25], ["Al", "4b", 0.5, 0.5, 0.5]], "relaxed_in": "r²SCAN", "starting_structure": "a calculated one from the Alexandria database"}, "values": {"powder_d_pm_per_V": 174, "largest_d_with_pump_and_harmonic_polarised_alike_pm_per_V": 238, "light_polarised_for_that_d": "along [111]", "d_pm_per_V": {"d14": -206}, "refractive_index": 4.204, "miller_ratio_pm_per_V": 0.038}, "ground_state": {"method": "r²SCAN", "program": "dft", "energy_above_hull_meV_per_atom": 26, "magnetic_order": "none"}, "notes_on_the_results": {"notes": ["Miller's ratio is the powder's d over the cube of the mean linear susceptibility. The run bounds its own numerical error at 0.34 pm/V in an entry of d.", "The remaining notes are on the crystal's structure and ground state.", "The crystal lies 26 meV per atom above another structure of this formula, one from our own calculations in space group P-62m."]}, "run_times": {"this_property": ["r²SCAN DFPT Raman tensors and χ⁽²⁾ with their ground state (3 atoms, 5×5×5 k-mesh, 10×10×10 k-mesh for the density and further k-points of its own for the field's response): 74 s on 16 vCPUs (Intel Xeon)."]}}